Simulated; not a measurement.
{"formula": "Rh3PdAl4", "space_group": "P4/mmm", "property": "electric field gradients and quadrupole couplings", "method": {"name": "r²SCAN", "program": "our DFT code", "known_error": "In our tests on 74 crystals, 83 quadrupole couplings of various elements lay typically 10% from the measured ones, and within 25% four times in five, though small ones can be far off."}, "notes": ["The gradients are for atoms at rest. Vzz is the tensor's principal value of largest size. A coupling is the size of eQVzz/h, for the isotope's tabulated quadrupole moment Q (Stone, IAEA, INDC(NDS)-0833, 2021). A site's number counts its element's sites in the structure's order.", "The gradient at Pd is what is left of large parts that cancel. In our repeats of gradients over 0.3 × 10²¹ V/m² that passed our other checks, our DFT code's and VASP's sizes differed by over a quarter at 3 of 36 sites of Pd and 12 of 55 of Pt."], "caution": "Some of these results are doubtful; see the notes after them.", "values": {"sites": {"Rh1": {"Vzz_1e21_V_per_m2": 1.31, "asymmetry": 0.0}, "Rh2": {"Vzz_1e21_V_per_m2": 1.67, "asymmetry": 0.0}, "Pd": {"Vzz_1e21_V_per_m2": 0.68, "asymmetry": 0.0, "isotope": "105Pd", "quadrupole_coupling_size_MHz": 10.9, "highest_NQR_line_MHz": 3.26}, "Al1": {"Vzz_1e21_V_per_m2": -0.12, "asymmetry": 0.0, "Vzz_axis": "along c", "isotope": "27Al", "quadrupole_coupling_size_MHz": 0.408, "highest_NQR_line_MHz": 0.122}, "Al2": {"Vzz_1e21_V_per_m2": -0.38, "asymmetry": 0.0, "Vzz_axis": "along c", "isotope": "27Al", "quadrupole_coupling_size_MHz": 1.34, "highest_NQR_line_MHz": 0.402}}}, "structure": {"cell": {"a": 2.947, "c": 12.417}, "sites": [["Rh", "1a", 0, 0, 0], ["Rh", "2g", 0, 0, 0.2445], ["Pd", "1b", 0, 0, 0.5], ["Al", "2h", 0.5, 0.5, 0.1224], ["Al", "2h", 0.5, 0.5, 0.3679]], "relaxed_in": "r²SCAN", "starting_structure": "a calculated one from the Alexandria database"}, "ground_state": {"method": "r²SCAN", "program": "our DFT code", "energy_above_hull_meV_per_atom": 24, "magnetic_order": "none"}, "notes_on_the_results": {"notes": ["By Löwdin's projections, Al1's p orbital along the axis of Vzz holds 0.73 electrons, and the two across it 0.72 each on average; Al2's p orbital along the axis of Vzz holds 0.77 electrons, and the two across it 0.73 each on average. These counts move charge from anions to cations, so they compare only between sites with like neighbours, and to about 0.03 electron. In our tests an imbalance of under 0.2 electron followed the gradient poorly.", "At Rh1, Rh2 and Pd, a coarser mesh of k-points may change the gradient by up to a quarter, or by 0.04 × 10²¹ V/m² where it is small."]}, "run_times": {"this_property": ["Our DFT code, r²SCAN single point with electric field gradients (8 atoms, 3,920 k-points): 14 s on 16 vCPUs (AMD EPYC).", "Our DFT code, r²SCAN single point with electric field gradients (8 atoms, 1,734 k-points): 20 s on 4 vCPUs (AMD EPYC).", "Our DFT code, r²SCAN single point (8 atoms, 864 k-points): 17 s on 4 vCPUs (AMD EPYC).", "Together these used 6.2 vCPU-minutes."]}}